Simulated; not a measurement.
{"formula": "Rh3PdGa2", "space_group": "Pmc2_1", "property": "optical response and colour of a metal", "method": {"name": "r²SCAN", "program": "dft", "known_error": "In our tests on 21 metals, its reflectance near 633 nm missed the measured one by 4 percentage points in the median, but by 19 to 28 in copper, TiN and AuAl₂, and in an earlier test by 38 in VN."}, "notes": ["The spectrum is that of independent particles, without local fields or spin–orbit coupling. The free electrons' damping isn't calculated, but taken as 0.1 eV. The transitions between bands are smeared by 0.1 eV, and their lifetimes, which would smooth peaks and dips, are left out.", "A reflectance is a flat surface's at normal incidence, and the colour is that of its mirror reflection in daylight. They and ε are means over polarisations. The film is free-standing and has that mean ε, and the sunlight is AM1.5G. The sphere is far smaller than the wavelength, and a value for a range is a mean over photon energy.", "The lowest plasmon is taken as the first energy at which ε₁ rises through zero with an ε₂ under 2, or under 5 if that zero is sharp. The strongest peak of energy loss can lie far higher. Over 8 eV ε₁ often grazes zero, so the plasmon can be many eV wide, and another zero could have counted. Its energy hasn't been tested against measurement."], "structure": {"cell": {"a": 4.125, "b": 7.654, "c": 5.293}, "sites": [["Rh", "2a", 0, 0.0286, 0], ["Rh", "2a", 0, 0.3183, 0.3558], ["Rh", "2b", 0.5, 0.18, 0.7046], ["Pd", "2b", 0.5, 0.4687, 0.0643], ["Ga", "2a", 0, 0.3456, 0.8356], ["Ga", "2b", 0.5, 0.1472, 0.2278]], "relaxed_in": "r²SCAN", "starting_structure": "a calculated one from the Alexandria database"}, "values": {"unscreened_plasma_energy_of_free_electrons_eV": 2.58, "least_unscreened_plasma_energy_over_polarisations_eV": 2.17, "polarisation_of_plasmon_and_onset": "along a", "lowest_plasmon_eV": 19.56, "interband_onset_eV": null, "reflectance_percent": {"450 nm": 57, "550 nm": 65, "633 nm": 67, "650 nm": 66}, "permittivity_at_633_nm": {"ε1": -10, "ε2": 27}, "interband_ε2": {"0.5 eV": 90, "0.75 eV": 72, "1 eV": 56, "1.25 eV": 46, "1.5 eV": 39, "2 eV": 26, "3 eV": 12, "5 eV": 6.3}, "plasmonic_quality_−ε1/ε2_at_633_nm": 0.37, "colour_CIELAB": {"L*": 84, "a*": -1, "b*": 6, "C*": 6}, "sunlight_absorbed_by_an_opaque_piece_percent": 34, "daylight_through_a_10_nm_film_percent": 19, "width_of_hyperbolic_range_eV": 0.0, "absorption_of_a_small_sphere_in_water_um2_per_um3": {"400 to 700 nm": 15, "700 to 1350 nm": 3.4}, "mean_interband_ε2_from_800_to_2500_nm": 58}, "ground_state": {"method": "r²SCAN", "program": "dft", "energy_above_hull_meV_per_atom": 10, "magnetic_order": "none"}, "notes_on_the_results": {"notes": ["The free electrons' plasma energy is 2.58 eV (2.9 along a, 2.2 along b and 2.7 along c). The plasmon is given for light polarised along a, where the crystal conducts best. That polarisation's ε₁ first rises through zero at 0.50 eV, but with an ε₂ of 70 that is too damped to count as a plasmon. The lowest zero that is sharp, or has little loss, is the plasmon at 19.56 eV.", "For light polarised along a, the ε₂ of the transitions between bands is already over 1 at 0.3 eV, the lowest energy that is looked at, so no onset is given. A clear window, in which it stays under 1 just above the plasmon, is looked for only where the plasmon lies under 5 eV.", "At 633 nm, depending on the polarisation, it reflects 63% along a, 68% along b and 68% along c, a contrast of 5 points.", "The absorption of a small sphere of it in water has no strong, clear peak between 0.5 and 5 eV, but rises to 64 μm² per μm³ by 5 eV. The sphere's plasmon needs ε₁ near −3.5 and a small ε₂.", "From 6.01 eV to 7.14 eV, ε₁ is negative for one polarisation and positive for another, and that is the widest of several such stretches. But to count as hyperbolic it has to be larger in size than ε₂ in both, and no such range is 0.05 eV wide. Within that stretch it comes nearest at 6.33 eV, where ε is −0.75 + 6.1i along a, 0.76 + 6.2i along b and 0.24 + 6.2i along c."]}, "run_times": {"this_property": ["r²SCAN single point with independent-particle optics (12 atoms, 336 k-points, 168-point k-mesh for the optics, 189 bands, k·p interpolation between the k-points): 2.9 min on 4 vCPUs (AMD EPYC)."]}}